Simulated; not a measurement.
{"formula": "Au6Zn2In", "space_group": "C2/m", "property": "Bader charges", "method": {"name": "r²SCAN, with Bader's analysis of the density", "program": "our DFT code", "known_error": "In our tests on over 100 crystals, our DFT code's and VASP's mean charges of an element differed by 0.01 e in the median, and by about 0.3 e at most, in perchlorates, where our DFT code's match a calculation with all the electrons."}, "notes": ["Sites are numbered by element in the order of the structure's list, and are given only where an element's atoms differ by 0.05 e or more.", "A Bader charge is not an oxidation state: in a salt it's usually smaller, and in an alloy it also counts how the atoms share the space.", "Our own script averages the atoms' charges, and gives any maximum of the density on a bond between two like atoms of a non-metal or metalloid to those atoms.", "Electrons between the atoms, as in an electride, count as an atom's unless the density has a maximum there.", "The values leave out spin–orbit coupling."], "structure": {"cell": {"a": 4.659, "b": 14.323, "c": 5.278, "beta": 116.31}, "sites": [["Au", "4i", 0.3346, 0, 0.1726], ["Au", "8j", 0.1515, 0.3216, 0.3006], ["Zn", "4g", 0, 0.159, 0], ["In", "2c", 0, 0, 0.5]], "relaxed_in": "r²SCAN", "starting_structure": "a calculated one from the Alexandria database"}, "values": {"mean_charges_e": {"Au": -0.37, "Zn": 0.67, "In": 0.88}, "charges_of_unlike_sites_e": {"Au1": -0.44, "Au2": -0.33}, "mean_basin_volumes_Å3": {"Au": 19.8, "Zn": 11.6, "In": 16.0}}, "ground_state": {"method": "r²SCAN", "program": "our DFT code", "energy_above_hull_meV_per_atom": 32, "magnetic_order": "none"}, "run_times": {"this_property": ["Our DFT code, r²SCAN single point with Bader charges (9 atoms, 648 k-points): 18 s on 16 vCPUs (AMD EPYC)."]}}